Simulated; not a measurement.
{"material": "amorphous SiO₂/largely crystalline HfO₂ with an oxide layer of 50% Ba and 50% Bi", "family": "dipole layers between amorphous silica and largely crystalline hafnia", "design": {"dopant": "Ba", "codopant": "Bi", "share": 50}, "added_cations_1e14_per_cm2": {"Ba": 3.63, "Bi": 3.63}, "method": "Learned potentials made this structure. NEP89 quenched the two films, and PET-MAD relaxed them, and then, with every mass set to 25 u, melted the middle of the stack at 5000 K, held it at 3200 K for 4.5 ps, cooled it to 1400 K in 9 ps and then to 100 K, and relaxed it. r²SCAN at 500 eV (PAW, Γ point, dipole correction) then relaxed it for up to 12 steps, towards 0.12 eV/Å. Atoms tagged 0 stayed where the potentials put them, and those tagged 2 moved as one body. The undoped stacks' and crystalline oxides' values were calculated beforehand in the DFT code, with the same PAW files. A threshold shift is the vacuum step of a blank, which is the same stack with a layer of HfO₂, less this stack's.", "check_against_measurements": "This method missed its check: for six elements, differences between mean shifts were 0.32 V off, where 0.25 was allowed and predicting no change gives 0.44. That supports a large change's direction, and not its size. The other quantities are unchecked. No measured shift was compared for Ba. No measured shift was compared for Bi.", "limits": "There is no silicon channel, gate metal or fixed charge, and the layer was put at the interface by hand. The potentials have no explicit long-range electrostatics. PET-MAD's energies favour large dipoles more than r²SCAN's do, so it probably exaggerates differences between layers. The slab's free faces can set its gap. The melt's height is fixed by an assumed volume for each oxide, which the added thickness mostly repeats.", "note": "This is one small glass. Its step scatters from glass to glass by 0.6 to 1.2 V, depending on the layer, so only the mean of many is a prediction. A state's shares are as the DFT code divides it among the atoms, and another division would give other shares.", "zero_of_the_shifts": "The blank only adds HfO₂ to HfO₂, which should shift nothing, yet its vacuum step lies 0.26 ± 0.05 V from that of the stack with no layer, for an unknown cause. So the zero of these shifts is unsure by about that much, and those from the blank were mostly more negative than the measured ones.", "threshold_shift_of_all_cells_V": {"mean": -1.156, "standard_error": 0.077, "cells": 127, "mean_from_the_stack_with_no_layer": -0.893}, "r2SCAN": {"vacuum_step_hafnia_less_silica_eV": -0.195, "slab_gap_eV": 3.121, "highest_filled_state_shares": {"O": 0.95, "Si": 0.0, "Hf": 0.05, "Ba": 0.0, "Bi": 0.0}, "lowest_empty_state_shares": {"O": 0.46, "Si": 0.01, "Hf": 0.03, "Ba": 0.04, "Bi": 0.46}, "threshold_shift_V": -1.729, "largest_force_left_eV_per_angstrom": 0.082, "dopants": {"Ba": {"effective_coordination_number": 5.89, "oxygen_bond_angstrom": 2.739, "share_of_its_oxygens_on_Si": 0.48, "share_of_its_oxygens_on_Hf": 0.48}, "Bi": {"effective_coordination_number": 3.88, "oxygen_bond_angstrom": 2.19, "share_of_its_oxygens_on_Si": 0.13, "share_of_its_oxygens_on_Hf": 0.8}}, "Si_O_Si_bridges": 45, "oxygens_on_one_Si": 6, "O_O_bonds": 0}, "structure_from_the_learned_potentials": {"cell_angstrom": [10.5, 10.5, 30.0], "elements": "O O O O O Si O Si O O O O Si O Si O Si O Si O O O O Si O Si Si Si O Si O O O Si O Si Si O Si Si O O Si O O Si O Si O O O O O O O Si Si O O O O Si O O O O O O Si O O Si O O O O Hf O Hf Hf Hf Hf O O O O O O O Hf O O O O O O Hf O Hf Hf O O O O O O Hf O O O O Hf O Hf O O O Hf O Hf O O O O Hf O O O O O Hf Hf Hf O O Hf Hf O O Hf O Hf Hf Hf Ba O O Ba Bi Ba O Bi Bi O Bi O O Ba O O O O", "tags": "111010001010100110011111111010010001111111010010001100111010000001000010112111222221212221211121221211112122112121212222221122122212111112112112111111111111111111", "positions_angstrom": [[3.961, 1.888, 10.458], [2.781, 7.782, 10.131], [6.291, 5.375, 11.457], [7.817, 4.798, 8.154], [5.392, 7.736, 10.955], [1.522, 1.25, 6.403], [5.402, 3.393, 7.897], [4.64, 0.647, 6.534], [3.809, 3.696, 15.634], [2.52, 8.545, 5.583], [4.166, 4.648, 9.925], [1.077, 5.396, 6.884], [4.317, 0.55, 9.587], [9.558, 6.74, 8.115], [8.636, 4.002, 6.998], [9.455, 0.933, 9.346], [3.818, 7.675, 11.382], [3.071, 0.876, 6.289], [10.462, 2.067, 8.757], [7.716, 0.158, 11.159], [3.402, 8.662, 12.569], [7.657, 7.447, 12.401], [0.502, 4.056, 15.296], [9.882, 3.714, 11.046], [10.198, 0.521, 11.877], [2.484, 8.646, 13.952], [6.256, 0.07, 11.819], [1.106, 8.886, 6.301], [7.626, 6.894, 9.802], [4.436, 5.568, 5.902], [0.708, 10.421, 5.841], [0.456, 2.945, 10.051], [4.964, 9.688, 5.901], [10.241, 6.297, 6.696], [1.336, 2.779, 5.798], [7.659, 8.582, 13.585], [4.745, 4.961, 11.375], [8.66, 2.609, 11.211], [4.172, 2.104, 12.078], [9.012, 1.045, 10.896], [4.471, 3.711, 12.327], [9.417, 5.052, 10.256], [2.011, 4.146, 6.43], [6.447, 9.61, 13.119], [1.316, 8.785, 7.927], [4.153, 4.334, 8.382], [1.226, 9.739, 13.706], [5.995, 3.208, 6.373], [0.04, 7.7, 5.918], [4.352, 5.691, 7.523], [3.754, 6.131, 11.954], [7.465, 8.073, 15.064], [7.597, 3.036, 6.267], [9.241, 5.176, 6.029], [2.927, 10.255, 9.416], [10.3, 10.431, 13.38], [6.78, 6.91, 11.162], [9.753, 3.099, 7.739], [6.916, 3.878, 15.683], [5.626, 4.54, 5.508], [3.855, 8.33, 7.822], [4.02, 8.399, 6.192], [4.667, 7.1, 5.456], [5.421, 1.825, 5.769], [1.115, 1.322, 7.948], [5.284, 10.2, 10.578], [2.792, 3.655, 7.783], [5.012, 0.698, 8.119], [2.661, 8.774, 8.845], [3.067, 4.83, 5.388], [5.656, 1.453, 12.407], [8.626, 5.834, 9.084], [9.222, 3.034, 16.79], [5.717, 8.254, 20.692], [2.2, 2.002, 24.61], [5.367, 5.494, 20.908], [3.988, 9.331, 20.445], [4.054, 7.777, 18.762], [7.449, 8.4, 24.183], [2.198, 5.813, 23.088], [0.449, 8.401, 24.186], [0.45, 3.149, 24.186], [7.45, 6.926, 22.796], [9.154, 0.349, 20.716], [0.448, 9.651, 22.601], [1.76, 5.929, 17.005], [0.45, 1.678, 22.796], [5.7, 7.255, 24.61], [0.45, 4.401, 22.603], [5.876, 6.61, 19.338], [9.197, 9.694, 24.557], [7.557, 5.383, 19.339], [2.207, 5.608, 20.902], [7.127, 10.389, 18.674], [9.198, 2.002, 24.609], [7.127, 2.688, 18.582], [3.95, 8.399, 24.187], [7.448, 1.677, 22.795], [7.585, 4.405, 17.558], [5.698, 5.813, 23.088], [9.216, 5.664, 17.317], [2.056, 3.018, 20.644], [4.272, 2.61, 19.505], [0.74, 0.296, 18.85], [2.199, 7.253, 24.612], [7.478, 7.856, 18.895], [5.698, 0.564, 23.085], [9.199, 7.253, 24.611], [3.845, 0.102, 18.836], [2.197, 8.294, 20.528], [3.947, 4.399, 22.604], [0.458, 9.447, 20.375], [7.448, 9.65, 22.6], [2.152, 6.802, 19.105], [3.947, 9.649, 22.602], [9.968, 3.138, 19.28], [2.196, 9.694, 24.56], [2.198, 0.564, 23.086], [0.449, 6.928, 22.797], [9.199, 0.565, 23.084], [5.699, 2.004, 24.61], [5.698, 4.445, 24.562], [5.693, 0.344, 20.826], [9.48, 5.647, 21.021], [7.449, 3.149, 24.186], [3.949, 1.677, 22.797], [0.555, 5.42, 19.046], [3.949, 6.926, 22.799], [7.447, 4.4, 22.603], [2.196, 4.444, 24.563], [5.687, 1.319, 18.856], [9.199, 5.814, 23.087], [7.444, 9.387, 20.425], [3.652, 5.242, 18.721], [0.4, 7.945, 18.715], [2.368, 1.524, 19.305], [3.801, 4.261, 20.509], [9.198, 4.443, 24.559], [2.237, 0.283, 20.97], [0.426, 4.18, 17.357], [5.699, 9.695, 24.559], [0.411, 4.228, 20.619], [9.173, 6.688, 19.342], [3.949, 3.149, 24.187], [5.589, 9.013, 16.582], [9.236, 8.32, 20.642], [3.321, 9.249, 15.185], [2.266, 1.177, 15.527], [5.499, 2.504, 15.135], [2.09, 4.727, 13.472], [10.185, 1.115, 14.497], [9.284, 3.119, 14.559], [3.906, 5.618, 16.551], [10.402, 4.028, 12.51], [9.127, 1.331, 18.591], [1.794, 7.221, 14.19], [3.068, 1.775, 13.147], [10.291, 7.555, 15.873], [5.28, 1.237, 16.815], [5.962, 5.765, 17.428], [9.146, 9.3, 13.563], [1.734, 2.688, 17.718]]}, "structure_after_r2SCAN": {"cell_angstrom": [10.5, 10.5, 30.0], "elements": "O O O O O Si O Si O O O O Si O Si O Si O Si O O O O Si O Si Si Si O Si O O O Si O Si Si O Si Si O O Si O O Si O Si O O O O O O O Si Si O O O O Si O O O O O O Si O O Si O O O O Hf O Hf Hf Hf Hf O O O O O O O Hf O O O O O O Hf O Hf Hf O O O O O O Hf O O O O Hf O Hf O O O Hf O Hf O O O O Hf O O O O O Hf Hf Hf O O Hf Hf O O Hf O Hf Hf Hf Ba O O Ba Bi Ba O Bi Bi O Bi O O Ba O O O O", "tags": "111010001010100110011111111010010001111111010010001100111010000001000010112111222221212221211121221211112122112121212222221122122212111112112112111111111111111111", "positions_angstrom": [[3.934, 1.886, 10.427], [2.758, 7.775, 10.121], [6.228, 5.324, 11.474], [7.817, 4.798, 8.154], [5.332, 7.684, 10.971], [1.522, 1.25, 6.403], [5.402, 3.393, 7.897], [4.64, 0.647, 6.534], [3.582, 3.499, 15.672], [2.52, 8.545, 5.583], [4.14, 4.636, 9.922], [1.077, 5.396, 6.884], [4.29, 0.545, 9.574], [9.558, 6.74, 8.115], [8.636, 4.002, 6.998], [9.444, 0.926, 9.309], [3.757, 7.625, 11.4], [3.071, 0.876, 6.289], [10.462, 2.067, 8.757], [7.643, 0.162, 11.085], [3.311, 8.591, 12.589], [7.582, 7.382, 12.412], [0.279, 3.97, 15.276], [9.847, 3.696, 11.032], [10.116, 0.483, 11.84], [2.341, 8.56, 13.942], [6.206, 0.05, 11.783], [1.106, 8.886, 6.301], [7.584, 6.852, 9.808], [4.436, 5.568, 5.902], [0.708, 10.421, 5.841], [0.446, 2.938, 10.049], [4.964, 9.688, 5.901], [10.241, 6.297, 6.696], [1.336, 2.779, 5.798], [7.571, 8.541, 13.574], [4.678, 4.92, 11.396], [8.614, 2.6, 11.134], [4.113, 2.061, 12.059], [8.957, 1.03, 10.847], [4.38, 3.667, 12.333], [9.42, 5.052, 10.245], [2.011, 4.146, 6.43], [6.392, 9.584, 13.068], [1.316, 8.785, 7.927], [4.153, 4.334, 8.382], [1.12, 9.68, 13.656], [5.995, 3.208, 6.373], [0.04, 7.7, 5.918], [4.352, 5.691, 7.523], [3.674, 6.079, 11.962], [7.349, 8.042, 15.053], [7.597, 3.036, 6.267], [9.241, 5.176, 6.029], [2.898, 10.264, 9.384], [10.198, 10.374, 13.339], [6.721, 6.855, 11.164], [9.753, 3.099, 7.739], [6.651, 3.71, 15.646], [5.626, 4.54, 5.508], [3.855, 8.33, 7.822], [4.02, 8.399, 6.192], [4.667, 7.1, 5.456], [5.421, 1.825, 5.769], [1.115, 1.322, 7.948], [5.214, 10.158, 10.566], [2.792, 3.655, 7.783], [5.012, 0.698, 8.119], [2.661, 8.774, 8.845], [3.067, 4.83, 5.388], [5.615, 1.439, 12.363], [8.626, 5.834, 9.084], [8.949, 2.876, 16.71], [5.374, 8.008, 20.694], [1.842, 1.753, 24.6], [5.03, 5.245, 20.905], [3.657, 9.107, 20.434], [3.729, 7.562, 18.759], [7.091, 8.151, 24.173], [1.84, 5.565, 23.078], [0.091, 8.152, 24.176], [0.091, 2.901, 24.175], [7.091, 6.678, 22.785], [8.794, 0.14, 20.673], [0.09, 9.403, 22.591], [1.478, 5.746, 17.017], [0.092, 1.43, 22.786], [5.342, 7.006, 24.599], [0.092, 4.152, 22.593], [5.536, 6.368, 19.354], [8.839, 9.445, 24.546], [7.23, 5.154, 19.323], [1.865, 5.375, 20.894], [6.776, 10.164, 18.676], [8.84, 1.753, 24.599], [6.811, 2.46, 18.524], [3.592, 8.151, 24.176], [7.09, 1.428, 22.785], [7.301, 4.199, 17.54], [5.34, 5.564, 23.077], [8.916, 5.478, 17.308], [1.7, 2.793, 20.612], [3.944, 2.392, 19.513], [0.399, 0.088, 18.864], [1.84, 7.004, 24.602], [7.136, 7.628, 18.902], [5.34, 0.315, 23.075], [8.841, 7.004, 24.601], [3.52, -0.114, 18.81], [1.862, 8.066, 20.523], [3.589, 4.151, 22.594], [0.13, 9.209, 20.371], [7.09, 9.402, 22.589], [1.833, 6.582, 19.109], [3.589, 9.401, 22.592], [9.606, 2.939, 19.224], [1.838, 9.446, 24.55], [1.84, 0.316, 23.076], [0.091, 6.679, 22.786], [8.841, 0.316, 23.074], [5.341, 1.755, 24.6], [5.34, 4.196, 24.552], [5.334, 0.104, 20.816], [9.137, 5.416, 20.997], [7.091, 2.9, 24.176], [3.591, 1.429, 22.786], [0.25, 5.191, 19.034], [3.59, 6.677, 22.789], [7.088, 4.152, 22.592], [1.838, 4.196, 24.552], [5.355, 1.114, 18.859], [8.841, 5.565, 23.076], [7.092, 9.145, 20.423], [3.362, 5.031, 18.722], [0.075, 7.731, 18.71], [2.049, 1.296, 19.304], [3.448, 4.032, 20.52], [8.84, 4.194, 24.549], [1.906, 0.049, 20.951], [0.145, 3.977, 17.342], [5.341, 9.446, 24.549], [0.054, 4.001, 20.604], [8.839, 6.472, 19.332], [3.591, 2.9, 24.177], [5.379, 8.82, 16.614], [8.902, 8.105, 20.636], [3.145, 9.14, 15.201], [2.104, 1.055, 15.532], [5.266, 2.302, 15.15], [1.987, 4.633, 13.522], [10.043, 1.056, 14.449], [9.081, 3.023, 14.529], [3.641, 5.426, 16.572], [10.323, 3.988, 12.509], [8.802, 1.09, 18.592], [1.638, 7.138, 14.152], [3.009, 1.68, 13.107], [10.118, 7.349, 15.901], [4.972, 1.039, 16.816], [5.665, 5.557, 17.411], [9.053, 9.242, 13.518], [1.416, 2.457, 17.694]]}, "run_times": ["melt and quench of 2 cells with the learned potential PET-MAD, 64 runs (162 atoms): 2,281 to 5,493 s each on 4 vCPUs (AMD EPYC, Intel Xeon).", "r²SCAN relaxation, 128 runs (162 atoms): 98 to 1,058 s each on 16 vCPUs (AMD EPYC, Intel Xeon).", "HSE06 single point, 4 runs (162 atoms): 398 to 1,083 s each on 16 vCPUs (AMD EPYC, Intel Xeon)."]}